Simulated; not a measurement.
{"formula": "Sr3CaV4O12", "space_group": "P2/m", "property": "electric field gradients and quadrupole couplings", "method": {"name": "r²SCAN+U (U = 1 eV on V)", "program": "dft", "known_error": "In our tests on 74 crystals, none a known magnet or with a U, 83 quadrupole couplings lay typically 10% from the measured ones, but small ones can be far off, and in four salts with nearly degenerate d orbitals Fe's Mössbauer splittings were mostly 1.6 to 3 times too large."}, "notes": ["The gradients are for atoms at rest. Vzz is the tensor's principal value of largest size. A coupling is the size of eQVzz/h, for the isotope's tabulated quadrupole moment Q (Stone, IAEA, INDC(NDS)-0833, 2021). A site's number counts its element's sites in the structure's order.", "The gradients are those of the magnetic state, whose order, uneven filling of the orbitals or slight distortion can give a site a gradient or an asymmetry that the structure's symmetry forbids. Where it makes a site's atoms differ, the largest is given. An NQR line leaves out the hyperfine field of that order, which would split it.", "The remaining notes are on the crystal's structure and ground state.", "r²SCAN+U can choose the wrong magnetic order, or give one to a crystal that really has none.", "A U can give moments to a compound with one d electron that really has none, as it does the metal SrVO₃, and VO₂, whose ions really pair."], "caution": "Some of these results are doubtful; see the notes after them.", "structure": {"cell": {"a": 5.358, "b": 3.936, "c": 10.757, "beta": 90.27}, "sites": [["Sr", "1a", 0, 0, 0], ["Sr", "2m", 0.4981, 0, 0.7497], ["Ca", "1c", 0, 0, 0.5], ["V", "1e", 0.5, 0.5, 0], ["V", "1h", 0.5, 0.5, 0.5], ["V", "2n", -0.0022, 0.5, 0.7462], ["O", "1d", 0.5, 0, 0], ["O", "1g", 0.5, 0, 0.5], ["O", "2m", -0.0006, 0, 0.7431], ["O", "2n", 0.2544, 0.5, 0.8605], ["O", "2n", 0.2718, 0.5, 0.359], ["O", "2n", 0.2254, 0.5, 0.6041], ["O", "2n", 0.2437, 0.5, 0.1125]], "relaxed_in": "r²SCAN+U (U = 1 eV on V)", "starting_structure": "a calculated one from the Materials Project"}, "values": {"sites": {"Sr1": {"Vzz_1e21_V_per_m2": -2.63, "asymmetry": 0.94, "isotope": "87Sr", "quadrupole_coupling_size_MHz": 19.4, "highest_NQR_line_MHz": 2.99}, "Sr2": {"Vzz_1e21_V_per_m2": -3.14, "asymmetry": 0.57, "isotope": "87Sr", "quadrupole_coupling_size_MHz": 23.2, "highest_NQR_line_MHz": 3.76}, "Ca": {"Vzz_1e21_V_per_m2": 1.4, "asymmetry": 0.86, "isotope": "43Ca", "quadrupole_coupling_size_MHz": 1.38, "highest_NQR_line_MHz": 0.272}, "V1": {"Vzz_1e21_V_per_m2": -2.77, "asymmetry": 0.12, "Vzz_axis": "along b (towards a neighbouring O)", "isotope": "51V", "quadrupole_coupling_size_MHz": 3.49, "highest_NQR_line_MHz": 0.746}, "V2": {"Vzz_1e21_V_per_m2": 4.06, "asymmetry": 0.27, "Vzz_axis": "towards a neighbouring O", "isotope": "51V", "quadrupole_coupling_size_MHz": 5.1, "highest_NQR_line_MHz": 1.09}, "V3": {"Vzz_1e21_V_per_m2": -2.74, "asymmetry": 0.45, "Vzz_axis": "along b (towards a neighbouring O)", "isotope": "51V", "quadrupole_coupling_size_MHz": 3.45, "highest_NQR_line_MHz": 0.723}, "O1": {"Vzz_1e21_V_per_m2": 5.45, "asymmetry": 0.17, "isotope": "17O", "quadrupole_coupling_size_MHz": 3.37, "highest_NQR_line_MHz": 1.01}, "O2": {"Vzz_1e21_V_per_m2": 5.15, "asymmetry": 0.49, "isotope": "17O", "quadrupole_coupling_size_MHz": 3.19, "highest_NQR_line_MHz": 0.916}, "O3": {"Vzz_1e21_V_per_m2": 5.23, "asymmetry": 0.19, "isotope": "17O", "quadrupole_coupling_size_MHz": 3.24, "highest_NQR_line_MHz": 0.964}, "O4": {"Vzz_1e21_V_per_m2": 3.01, "asymmetry": 0.58, "isotope": "17O", "quadrupole_coupling_size_MHz": 1.86, "highest_NQR_line_MHz": 0.529}, "O5": {"Vzz_1e21_V_per_m2": 3.03, "asymmetry": 0.52, "isotope": "17O", "quadrupole_coupling_size_MHz": 1.88, "highest_NQR_line_MHz": 0.537}, "O6": {"Vzz_1e21_V_per_m2": 3.02, "asymmetry": 0.57, "isotope": "17O", "quadrupole_coupling_size_MHz": 1.87, "highest_NQR_line_MHz": 0.531}, "O7": {"Vzz_1e21_V_per_m2": 2.98, "asymmetry": 0.42, "isotope": "17O", "quadrupole_coupling_size_MHz": 1.84, "highest_NQR_line_MHz": 0.535}}}, "ground_state": {"method": "r²SCAN+U", "program": "dft", "energy_above_hull_meV_per_atom": 32, "magnetic_order": "antiferromagnetic"}, "notes_on_the_results": {"notes": ["By Löwdin's projections, V1's d orbitals hold 3.20 electrons, and dxy + dx²−y² − (dxz + dyz)/2 − dz² is −0.33, with z along the axis of Vzz; V2's d orbitals hold 3.19 electrons, and dxy + dx²−y² − (dxz + dyz)/2 − dz² is +0.55, with z along the axis of Vzz; V3's d orbitals hold 3.20 electrons, and dxy + dx²−y² − (dxz + dyz)/2 − dz² is −0.34, with z along the axis of Vzz. These counts move charge from anions to cations, so they compare only between sites with like neighbours, and to about 0.03 electron. A positive imbalance makes Vzz more positive, but uneven p orbitals, which aren't counted, often outweigh it.", "Where the asymmetry is near 1, Vzz's sign and axis say little.", "The remaining notes are on the crystal's structure and ground state.", "The electrons with a U may settle in several states, and this is the lowest that a search found in this cell."]}, "run_times": {"this_property": ["r²SCAN+U single point with electric field gradients (40 atoms, 96 k-points, spin-polarised): 49 s on 16 vCPUs (AMD EPYC).", "r²SCAN+U single point (40 atoms, 96 k-points, spin-polarised): 72 s on 16 vCPUs (AMD EPYC).", "Together these used 32 vCPU-minutes."]}}